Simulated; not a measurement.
{"formula": "Ti6Ga2N", "space_group": "P4/mmm", "property": "Raman spectrum", "method": {"name": "harmonic modes at Γ, from force constants by displacements in r²SCAN", "program": "The DFT code, with our own scripts for the modes and their symmetries", "known_error": "In our tests on 8 metals, half of 23 measured Raman lines were met within 2.1%, but three were 13 to 15% off."}, "notes": ["The lines' areas aren't calculated.", "Scattering by magnons is left out.", "The k-points can move a metal's low modes far: in our tests a denser mesh raised one by half in one metal, and made a large imaginary one real in another.", "The remaining notes are on the crystal's structure and ground state.", "r²SCAN can give a metal moments that are too large, or that the real one lacks, and can choose the wrong order."], "caution": "Some of these results are doubtful; see the notes after them.", "values": {"lines_allowed_by_symmetry": 4, "strongest_line_cm-1": null, "strongest_line_percent_of_area": null, "strongest_line_efficiency_1e-9_per_cm_per_sr": null, "total_efficiency_1e-9_per_cm_per_sr": null, "lines": [{"frequency_cm-1": 145, "symmetry": "Eg", "kinetic_energy_and_motion": "Ga 79%, Ti 21%"}, {"frequency_cm-1": 178, "symmetry": "A1g", "kinetic_energy_and_motion": "Ga 100%"}, {"frequency_cm-1": 198, "symmetry": "Eg", "kinetic_energy_and_motion": "Ti 79%, Ga 21%"}, {"frequency_cm-1": 282, "symmetry": "A1g", "kinetic_energy_and_motion": "Ti 100%"}], "optical_modes_by_where_symmetry_allows_them": {"Raman": "2A1g + 2Eg", "infrared": "4A2u + 6Eu", "neither Raman nor infrared": "2B2u"}}, "structure": {"cell": {"a": 4.098, "c": 7.951}, "sites": [["Ti", "2e", 0, 0.5, 0.5], ["Ti", "2f", 0, 0.5, 0], ["Ti", "2g", 0, 0, 0.2622], ["Ga", "2h", 0.5, 0.5, 0.253], ["N", "1a", 0, 0, 0]], "relaxed_in": "r²SCAN", "starting_structure": "a calculated one, made by putting other elements into a structure from the Materials Project or the Crystallography Open Database and relaxing it with the learned potential PET-OMat"}, "ground_state": {"method": "r²SCAN", "program": "dft", "energy_above_hull_meV_per_atom": 54, "magnetic_order": "antiferromagnetic"}, "notes_on_the_results": {"notes": ["In r²SCAN the crystal has no gap, so any laser would be in resonance.", "Its harmonic spectrum, by frozen waves, has a mode of 72i cm⁻¹ at M, so the crystal may distort at 0 K, and all of this is for the undistorted structure. r²SCAN can invent an imaginary mode in a magnetic metal: in our test it gave a stable ferromagnet (hcp Co) a large one, in two programs."]}, "run_times": {"this_property": ["r²SCAN finite-difference Γ-point phonons with their ground state (18 atoms, 324 k-points, spin-polarised): 49 min on 16 vCPUs (Intel Xeon)."]}}